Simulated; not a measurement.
{"material": "amorphous Ti₆₁Ge₂₂Nb₁₇ oxide", "family": "optical oxide films and glasses", "design": {"base": "Ti", "second": "Nb", "second_percent": 17, "third": "Ge", "third_percent": 22, "fourth": null, "fourth_percent": 0}, "nominal_atomic_percent": {"Ge": 7.13, "Nb": 5.51, "O": 67.59, "Ti": 19.77}, "method": "The learned potential PET-MAD-S 1.6 cooled 6 melts of about 101 atoms (starting temperature 2900 to 3400 K) at 65 to 74 K/ps, with its pressure corrected to DFT's, to 45% of their starting temperature, and then to 300 K in a few ps. r²SCAN+rVV10 then relaxed each glass's atoms and volume at 0 K. Springs kept the hot anions from pairing. So fast a quench leaves more disorder than a real glass has, and the composition may really crystallise or unmix. VASP then calculated the cells in r²SCAN+rVV10 at one k-point, without spin. A cell counts as relaxed if no force is over 0.15 eV/Å. A learned potential proposes how the ions follow a strain or a field, and directions in which it slides are pinned. That can leave one cell's modulus a fifth too high. The moduli are Voigt's averages, an upper bound. Neighbours are counted within 1.32 times the cation's usual distance to its three nearest anions, and their means are over the cations. The mean bond length averages each kind of bond's median. The formation energy is from the elements' crystals and molecules, whose runs had their own cutoff and k-meshes, with no correction. The electrons' responses are plain r²SCAN's. The spectrum is of independent electrons on a finer mesh, with the empty bands raised by HSE06's shift. Tauc's line is fitted where α is 30,000 to 200,000 per cm, and no gap is given where it ends well below the cells' lowest transitions. The index is at 633 nm, from ε∞ in a finite field, with that spectrum's dispersion.", "check_against_measurements": {"summary": "Against measurements on dense films and bulk glasses of oxides and oxynitrides, this method's mean error, and its root-mean-square error in a change, were: density 1% low and 5% (45 cases); Young's modulus 18% low and 21% (29 cases); index 1% high and 3% (34 cases); dielectric constant κ 3% low and 37% (76 cases); Tauc gap 13% low and 23% (31 cases, and 1 with no value). Over amorphous materials of all sorts, they were 1% high and 2% for 50 bond lengths, and 1% high and 13% for 53 coordination numbers. No formation energy or thermal conductivity was compared.", "properties": {"density": {"bar": "met", "least_change_taken_as_resolved": "12%"}, "Young's modulus": {"bar": "missed, with an error in a change of 21% (23% among films), against a bar of 11% and 64% for predicting no change", "least_change_taken_as_resolved": "26%"}, "refractive index": {"bar": "missed, with an error in a change of 4.1% among films, against a bar of 3.5% and 19% for predicting no change", "least_change_taken_as_resolved": "7%"}, "dielectric constant κ": {"bar": "missed, with an error in a change of 37% (45% among films), against a bar of 15% and 90% for predicting no change", "least_change_taken_as_resolved": "57%"}, "Tauc gap": {"bar": "missed, with an error in a change of 23%, against a bar of 9% and 39% for predicting no change", "least_change_taken_as_resolved": "26%"}, "mean bond length": {"bar": "missed, with an error in a change of 2.7% among films, against a bar of 2% and 22% for predicting no change", "least_change_taken_as_resolved": "4%"}, "mean coordination number": {"bar": "missed, with an error in a change of 13% (15% among films), against a bar of 10% and 69% for predicting no change", "least_change_taken_as_resolved": "17%"}}}, "density_g_per_cm3": {"mean": 4.064, "standard_error": 0.069, "cells": 6}, "youngs_modulus_gpa": {"mean": 88.404, "standard_error": 5.354, "cells": 6}, "refractive_index": {"mean": 2.189, "standard_error": 0.025, "cells": 4}, "static_dielectric_constant": {"mean": 19.808, "standard_error": 0.632, "cells": 4}, "tauc_gap_ev": {"mean": 4.186, "standard_error": 0.022, "cells": 4}, "mean_coordination": {"mean": 5.264, "standard_error": 0.069, "cells": 6}, "mean_bond_length_angstrom": {"mean": 1.91, "standard_error": 0.005, "cells": 6}, "formation_energy_ev_per_atom": {"mean": -2.862, "standard_error": 0.006, "cells": 6}, "reuss_lower_bound_on_youngs_modulus_gpa": 69.024, "neighbours": {"Ge": {"O": {"number": 4.302, "median_distance_angstrom": 1.766}}, "Nb": {"O": {"number": 5.794, "median_distance_angstrom": 1.963}}, "O": {"Ge": {"number": 0.45, "median_distance_angstrom": 1.766}, "Nb": {"number": 0.479, "median_distance_angstrom": 1.963}, "Ti": {"number": 1.594, "median_distance_angstrom": 1.934}}, "Ti": {"O": {"number": 5.458, "median_distance_angstrom": 1.934}}}, "spectrum": {"note": "Near and below the gap it includes the defect states that so fast a quench leaves.", "photon_energy_ev": [3.2, 3.7, 4.2, 4.7, 5.2, 5.7, 6.2, 6.7, 7.2], "epsilon_2": [0.0, 0.0, 0.014, 1.02, 3.49, 5.512, 5.838, 5.373, 5.001]}, "notes_on_the_results": {"remarks": ["HSE06's highest filled and lowest empty levels at Γ, which may be a defect's, lie 4.27, 4.45, 4.19, 4.20 eV apart in the cells. It puts the six levels on each side of the gap 1.19 eV further apart, on average, than r²SCAN does.", "Tauc's line is fitted to the cells' mean r²SCAN spectrum of independent electrons, raised by that much, where α is 30,000 to 200,000 cm⁻¹. α first reaches 10,000 cm⁻¹ at 4.35 eV and 100,000 cm⁻¹ at 4.75 eV.", "The cells' own indices are 2.232, 2.179, 2.222, 2.122, and those cells' mean density is 4.030 g/cm³."]}, "run_times": ["melt and quench on the learned potential PET-MAD-S 1.6 (with VASP's single points, to correct its pressure), 6 runs (98 to 102 atoms): 4,325 to 5,045 s each on 4 vCPUs (Intel Xeon).", "r²SCAN+rVV10 relaxation in VASP, 6 runs (98 to 102 atoms): 880 to 4,953 s each on 16 vCPUs (AMD EPYC, Intel Xeon).", "r²SCAN response to a field in VASP, 4 runs (98 to 102 atoms): 2,691 to 3,389 s each on 16 vCPUs (AMD EPYC).", "r²SCAN response to a field in VASP (again, by damped steps, as the Born charges had missed their sum rule), 2 runs (102 atoms): 5,011 to 5,106 s each on 16 vCPUs (AMD EPYC).", "r²SCAN+rVV10 force constants in VASP, 4 runs (98 to 102 atoms): 1,406 to 3,796 s each on 16 vCPUs (AMD EPYC, Intel Xeon).", "r²SCAN+rVV10 elastic constants in VASP, 6 runs (98 to 102 atoms): 1,821 to 6,963 s each on 16 vCPUs (AMD EPYC, Intel Xeon).", "HSE06 levels in VASP, 4 runs (98 to 102 atoms): 321 to 547 s each on 16 vCPUs (AMD EPYC, Intel Xeon).", "r²SCAN optical spectrum in VASP, 4 runs (98 to 102 atoms): 870 to 1,558 s each on 16 vCPUs (AMD EPYC, Intel Xeon)."]}